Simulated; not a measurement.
{"formula": "MoMnCo", "space_group": "Imma", "property": "altermagnetism and spin splitting", "method": {"name": "r²SCAN", "program": "The DFT code and BoltzTraP2 26.3.1", "known_error": "Its classing of a given order agreed with a second analysis for all 137 antiferromagnets in our tests, and r²SCAN overstated the largest splitting by 40% in the one metal that we set against photoemission (Yang et al., arXiv:2405.12575)."}, "notes": ["The remaining notes are on the crystal's structure and ground state.", "r²SCAN puts the magnetic metals Cr, Fe and Co too low in energy beside many of their compounds, so one that has been made can seem unstable, most of all where that element is among its competing phases.", "r²SCAN can give a metal moments that are too large, or that the real one lacks, and can choose the wrong order."], "values": {"is_altermagnet": true, "largest_spin_moment_within_a_sphere_μB": 2.74, "wave_type": "d", "mean_splitting_in_the_top_1_eV_of_filled_states_eV": 0.109, "mean_splitting_in_the_bottom_1_eV_of_empty_states_eV": 0.15, "largest_splitting_in_those_filled_states_eV": 0.917, "largest_spin_polarisation_of_a_current_percent": null, "is_clearly_below_other_sorts_of_order": null, "best_other_order_less_best_altermagnet_meV_per_magnetic_atom": 115}, "structure": {"cell": {"a": 4.69, "b": 4.795, "c": 6.69}, "sites": [["Mo", "4e", 0, 0.25, 0.6283], ["Mn", "4c", 0.25, 0.25, 0.25], ["Co", "4a", 0, 0, 0]], "relaxed_in": "r²SCAN", "starting_structure": "a calculated one from the Alexandria database"}, "ground_state": {"method": "r²SCAN", "program": "dft", "energy_above_hull_meV_per_atom": 199, "magnetic_order": "antiferromagnetic"}, "notes_on_the_results": {"notes": ["In the calculated order, spins are opposed in all of the Mn–Mn pairs at 2.34 Å. The real crystal's pattern can be another.", "It is an altermagnet, of d-wave type. No translation or inversion takes one spin's atoms to the other's, but a twofold rotation does. So the two spins' bands are split, with a sign that changes across two surfaces through Γ. Of the orders that were searched, the best that isn't an altermagnet lies 115 meV per Mn higher. An order that alternates from cell to cell is no altermagnet. For each of the 4 distinct ways to double the cell, the one that is most like this order was also run, with no atom moved from this order's own relaxed structure. The lowest of those, which alternates across the (011) planes, lies 131 meV per Mn higher. The energy that is given for the best other order counts the lowest of the doubled cells too.", "The splittings leave out spin–orbit coupling, and are between each band and the same band of the other spin at its k-point. A mean splitting is over a mesh of 1,009 k-points that is skewed to keep off the planes where symmetry allows no splitting. The largest splitting found in the top 1 eV of the filled states is 0.92 eV, between −0.30 and +0.62 eV from the Fermi level, at a point near k = (0.21, 0, 0.5). Bands are paired in order of energy, which understates a splitting where they cross. By BoltzTraP2, at 300 K and with one relaxation time for both spins, a current is polarised by 4% at most, which is less than the k-mesh resolves. Here k is in the reciprocal axes of the conventional cell."]}, "run_times": {"this_property": ["r²SCAN single point with band energies (6 atoms, 1,152 k-points, bands at 504 k-points, spin-polarised): 32 s on 16 vCPUs (Intel Xeon).", "BoltzTraP2, band interpolation and Boltzmann transport for one spin (6 atoms, 6 bands, 744 irreducible k-points): 9 s on 16 vCPUs (AMD EPYC).", "r²SCAN single point, 2 runs (spin-polarised): 51 s (6 atoms, 8×8×8 k-mesh) and 91 s (12 atoms, 256 k-points) on 4 vCPUs (Intel Xeon).", "r²SCAN single point, 3 runs (12 atoms, 256 k-points, spin-polarised): 16 to 47 s each on 16 vCPUs (Intel Xeon), summing to 95 s.", "Together these used 46 vCPU-minutes."]}}